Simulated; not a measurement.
{"formula": "La4RuPd", "space_group": "C2/c", "property": "plasma frequency and Fermi velocity", "method": {"name": "r²SCAN", "program": "The DFT code and BoltzTraP2 26.3.1", "known_error": "In our tests on 28 metals, its plasma frequencies missed the measured ones by 13% in the median and were mostly too high, most of all in the magnets Fe and FeSn, at 1.7 and 2.6 times the measured."}, "notes": ["BoltzTraP2 interpolated the bands from 3473 irreducible k-points. The sums over the Fermi surface are at 300 K, without spin–orbit coupling. The plasma frequency is Drude's, unscreened. All electrons are taken to have one mean free path λ, which isn't calculated. Correlations that make electrons heavier are left out."], "structure": {"cell": {"a": 8.825, "b": 15.315, "c": 7.064, "beta": 127.29}, "sites": [["La", "8f", 0.2004, 0.2034, 0.2017], ["La", "8f", 0.2499, 0.0486, 0.7387], ["Ru", "4e", 0, 0.0904, 0.25], ["Pd", "4e", 0, 0.597, 0.25]], "relaxed_in": "r²SCAN", "starting_structure": "a calculated one from the Alexandria database"}, "values": {"plasma_frequency_eV": 2.75, "rms_fermi_velocity_1e5_m_per_s": 2.9, "resistivity_times_mean_free_path_1e-16_ohm_m2": 20.0, "lowest_plasma_frequency_eV": 2.21, "highest_plasma_frequency_eV": 3.11, "resistivity_times_mean_free_path_along_best_axis_1e-16_ohm_m2": 15.9, "resistivity_times_mean_free_path_along_worst_axis_1e-16_ohm_m2": 28.5}, "ground_state": {"method": "r²SCAN", "program": "dft", "energy_above_hull_meV_per_atom": 56, "magnetic_order": "none"}, "notes_on_the_results": {"notes": ["The plasma frequency is 3.11 eV at 5° from a, 2.84 at 5° from the normal to the ab plane and 2.21 along b, with a root mean square of 2.75. On their own k-mesh, these sums have 1.09 states per eV and atom at the Fermi level.", "The resistivity times λ is 15.9 × 10⁻¹⁶ Ω m² at 3° from a, 19.2 at 3° from the normal to the ab plane and 28.5 along b, with a harmonic mean of 20.0."]}, "run_times": {"this_property": ["r²SCAN single point with band energies, 13 runs (12 atoms, 150 k-points): from 24 s (bands at 64 k-points) to 2.3 min (bands at 320 k-points) on 16 vCPUs (Intel Xeon), summing to 18 min.", "BoltzTraP2, band interpolation and Boltzmann transport, 4 runs (12 atoms): from 3 s (9 bands, 64 irreducible k-points) to 7 s (10 bands, 1,243 irreducible k-points) on 4 vCPUs (AMD EPYC), summing to 17 s.", "BoltzTraP2, band interpolation and Boltzmann transport (12 atoms, 10 bands, 3,473 irreducible k-points): 28 s on 32 vCPUs (AMD EPYC).", "Together these used 4.9 vCPU-hours."]}}